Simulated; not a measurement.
{"formula": "Mg3VO4", "space_group": "Cmmm", "property": "refractive index and optical absorption", "method": {"name": "r²SCAN+U by independent particles, moved to HSE06's gap, without excitons, local fields, phonons or spin–orbit coupling", "program": "dft", "known_error": "We have no test on magnets, and in our tests on 54 other crystals with direct gaps over 1.2 eV, it missed the refractive index measured below the gap by 3% on average."}, "notes": ["In a magnet one shift for all transitions is crude, and those within an ion's own shell, which colour many such crystals, are missing.", "The onsets share the error of HSE06's gap. In our tests on seven magnetic oxides of Ti or V, HSE06's gap was 0.9 to 2.2 eV wider than the measured one.", "The remaining notes are on the crystal's structure and ground state.", "In our tests on oxides, the gap in r²SCAN with a U missed measured ones by 0.5 eV on average, and was about as often too wide as too narrow.", "r²SCAN+U can choose the wrong magnetic order, or give one to a crystal that really has none."], "caution": "The crystal's structure or ground state is in some doubt; see the notes after the results.", "values": {"refractive_index_at_long_wavelengths": 1.84, "electronic_permittivity": 3.37, "refractive_index_at_589_nm": 1.87, "refractive_index_at_589_nm_by_polarisation": {"along a": 1.84, "along b": 1.84, "along c": 1.91}, "birefringence_at_long_wavelengths": 0.057, "birefringence_at_589_nm": 0.07, "abbe_number": 42, "onset_of_direct_absorption_at_1_per_μm_eV": 4.67, "onset_above_band_gap_eV": 1.49, "onset_of_direct_absorption_at_10_per_μm_eV": 5.04, "direct_absorption_at_589_nm_per_μm": 0, "efficiency_of_an_ideal_solar_cell_0.5_μm_thick_by_direct_absorption_percent": 0.1}, "structure": {"cell": {"a": 6.017, "b": 8.494, "c": 2.976}, "sites": [["Mg", "2a", 0, 0, 0], ["Mg", "4f", 0.25, 0.25, 0.5], ["V", "2b", 0.5, 0, 0], ["O", "4h", 0.2414, 0, 0.5], ["O", "4i", 0, 0.2467, 0]], "relaxed_in": "r²SCAN+U (U = 1 eV on V)", "starting_structure": "a calculated one from the Open Quantum Materials Database"}, "ground_state": {"method": "r²SCAN+U", "program": "dft", "energy_above_hull_meV_per_atom": 6, "magnetic_order": "antiferromagnetic"}, "notes_on_the_results": {"notes": ["Every transition is moved up by 0.70 eV, which makes the least direct gap 3.25 eV, as in HSE06. The band gap in HSE06 is 3.18 eV, and without phonons nothing is absorbed between the two.", "The transition across r²SCAN+U's least direct gap is forbidden or nearly so: its Kane energy 2|p|²/m is under 0.01 eV. No transition at that point up to 3.0 eV higher has a mean Kane energy of 1 eV.", "Direct absorption that is under 1 per μm, but can still matter in a thick piece, begins at the least direct gap of 3.25 eV.", "Some polarisation reaches 1 per μm at 4.55 eV, and at 4.87 eV all of them do, a spread of 0.32 eV. By axis, it is first reached at 4.68 eV along a, 4.87 eV along b and 4.55 eV along c.", "Up to 10 eV, the mean ε₂, smoothed, has peaks of 2.5 at 5.2 eV and 4.7 at 9.3 eV.", "Sunlight (AM1.5G) offers 1.1 mA/cm² above the band gap of 3.18 eV, of which a film 500 nm thick on a mirror, with no reflection at its front, absorbs 0.0. With only the radiative loss of a perfect absorber with that gap, a film's efficiency would be 0.1%.", "The remaining notes are on the crystal's structure and ground state.", "The lowest calculated mixture of competing phases rests on the fitted energy of V, with which that metal's compounds are usually off by 0.1 eV for each of its atoms, and seldom by over 0.3. Alloys and other metal-rich compounds of V are left out in r²SCAN+U, and one of them might lower the mixture."]}, "run_times": {"this_property": ["HSE06 single point with band energies (16 atoms, 48 k-points, bands at 1 k-point, spin-polarised): 60 s on 16 vCPUs (AMD EPYC).", "r²SCAN+U single point with independent-particle optics, 2 runs (16 atoms, 288 k-points, spin-polarised): 16 s (1 k-point for the optics, 33 empty bands) and 6.8 min (49 empty bands) on 16 vCPUs (AMD EPYC).", "Together these used 2.1 vCPU-hours."]}}